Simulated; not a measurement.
{"material": "amorphous Sn₀.₇La₀.₃O₁.₈₅ on InAs", "family": "amorphous insulators on silicon, germanium and other cubic channels", "design": {"channel": "InAs", "host": "Sn", "guest": "La", "share": 0.3, "nitrogen": 0}, "what": "one cell of amorphous Sn₀.₇La₀.₃O₁.₈₅", "formula": "La12Sn28O74", "method": "Quenched from the melt with the learned potential PET-MAD, which also gave the vibrations, and relaxed with its cell in r²SCAN (our DFT code). The gap with vibrations is from one snapshot, so its difference from the gap at rest is noisy. A gap is at Γ. It passes over one filled level for every 20 anions, and up to as many empty ones that are spread over fewer than ten atoms. The optical permittivity is from r²SCAN in VASP.", "check_against_measurements": {"summary": "This method failed its check, against internal photoemission from one group on 12 channels and photoemission from seven groups on silicon. Between channels, a change in the insulator's conduction edge over the channel's valence edge was 0.68 eV off (root mean square), where 0.5 was allowed and predicting no change gives 0.70. A change of insulator was 0.69 eV off for electrons, against 0.64, and 0.87 for holes, against 0.92. Without silica, both were about twice as far off as predicting no change. Against internal photoemission, the conduction edges of insulators other than silica lay 0.5 eV too low on silicon, on average, and 0.5 eV too high on germanium. Barriers for holes were 0.7 eV too high on average, and Al₂O₃'s and HfO₂'s on silicon 0.9 to 2.3 eV too high. Nine of the alloy channels weren't compared, SiGe among them. The channel's gap, which the barrier for electrons subtracts, is unchecked, as are the density, the permittivity and the bonds.", "properties": {}}, "caveats": ["By our own rule, a cell is partly crystallised if its cations' strongest Bragg peak is over half a perfect crystal's. Glassy ones have 0.15 to 0.4 of it, and some lie between.", "The hybrid's gaps of these glasses can miss those of real films by about 2 eV either way. Silica's is 9.9 eV against a measured 8.9 (Afanas'ev and Stesmans, 2000)."], "quench_ps": 14.7, "partly_crystallised": false, "density_g_cm3": 6.0, "optical_permittivity_zz": 3.73, "gap_ev": {"r2scan": 2.193, "hse06": 3.189, "dielectric_dependent_pbe0": 4.089, "dielectric_dependent_pbe0_with_vibrations": 3.958}, "cations": {"La": {"anions_around": 6.833, "median_bond_angstrom": 2.474}, "Sn": {"anions_around": 5.536, "median_bond_angstrom": 2.052}}, "largest_force_left_ev_angstrom": 0.047, "structure_from_learned_potential": {"lattice_angstrom": [[11.937, 0.0, 0.0], [0.0, 11.937, 0.0], [0.0, 0.0, 11.937]], "sites_fractional": [["O", 0.7825, 0.7138, 0.4455], ["O", 0.4158, 0.4474, 0.3796], ["O", 0.3455, 0.2211, 0.4595], ["Sn", 0.0638, 0.6463, 0.7488], ["La", 0.4625, 0.9028, 0.6165], ["O", 0.9753, 0.0761, 0.2876], ["O", 0.4942, 0.3029, 0.5896], ["Sn", 0.1215, 0.1972, 0.949], ["Sn", 0.473, 0.3866, 0.2369], ["O", 0.7152, 0.7556, 0.7179], ["La", 0.0834, 0.3372, 0.6336], ["O", 0.1003, 0.8897, 0.3909], ["O", 0.6272, 0.451, 0.2075], ["La", 0.7484, 0.4351, 0.3539], ["Sn", 0.2206, 0.9811, 0.0667], ["La", 0.3169, 0.4858, 0.9978], ["Sn", 0.208, 0.2457, 0.3625], ["O", 0.6822, 0.1476, 0.4631], ["Sn", 0.3169, 0.97, 0.3708], ["O", 0.33, 0.2798, 0.2249], ["O", 0.331, 0.0333, 0.196], ["O", 0.9538, 0.9543, 0.7872], ["Sn", 0.8719, 0.0173, 0.9365], ["Sn", 0.1334, 0.8166, 0.5433], ["O", 0.2922, 0.1317, 0.9905], ["O", 0.2743, 0.3405, 0.6675], ["O", 0.6041, 0.5687, 0.7183], ["La", 0.9138, 0.6949, 0.0677], ["O", 0.1706, 0.7667, 0.7029], ["Sn", 0.6667, 0.6441, 0.5714], ["O", 0.1943, 0.0772, 0.3612], ["O", 0.5188, 0.0758, 0.6818], ["O", 0.8273, 0.2721, 0.2524], ["O", 0.1503, 0.4873, 0.0896], ["O", 0.0898, 0.2948, 0.256], ["Sn", 0.643, 0.0782, 0.7967], ["Sn", 0.9648, 0.2142, 0.1799], ["O", 0.1209, 0.8848, 0.166], ["O", 0.5572, 0.2562, 0.3182], ["O", 0.5427, 0.748, 0.5312], ["O", 0.4461, 0.3842, 0.8339], ["O", 0.5451, 0.0817, 0.1334], ["O", 0.8818, 0.8275, 0.2418], ["Sn", 0.0478, 0.4444, 0.9605], ["O", 0.6653, 0.9203, 0.2656], ["O", 0.9266, 0.7132, 0.81], ["O", 0.2567, 0.6264, 0.3063], ["O", 0.6012, 0.5057, 0.9711], ["O", 0.9729, 0.1451, 0.8825], ["O", 0.2002, 0.3958, 0.4465], ["Sn", 0.8542, 0.2534, 0.8061], ["Sn", 0.8568, 0.8436, 0.7079], ["O", 0.1007, 0.9775, 0.5957], ["O", 0.9222, 0.2125, 0.6519], ["Sn", 0.7312, 0.7697, 0.295], ["O", 0.3303, 0.8298, 0.2835], ["O", 0.297, 0.8573, 0.5044], ["O", 0.5375, 0.1828, 0.8858], ["O", 0.0915, 0.6817, 0.4461], ["La", 0.1079, 0.4989, 0.2857], ["Sn", 0.042, 0.0503, 0.4452], ["O", 0.621, 0.5359, 0.4522], ["La", 0.7859, 0.5468, 0.8244], ["O", 0.1316, 0.577, 0.8806], ["O", 0.1545, 0.9334, 0.9149], ["O", 0.7558, 0.638, 0.1862], ["O", 0.0914, 0.0948, 0.0851], ["O", 0.3829, 0.5416, 0.5887], ["O", 0.7017, 0.9398, 0.8957], ["O", 0.0486, 0.6692, 0.2052], ["O", 0.4335, 0.5353, 0.153], ["O", 0.3402, 0.871, 0.0343], ["Sn", 0.5162, 0.1863, 0.4714], ["Sn", 0.4042, 0.1665, 0.1163], ["Sn", 0.4489, 0.5229, 0.7386], ["Sn", 0.6321, 0.7841, 0.8805], ["O", 0.7485, 0.6924, 0.9472], ["O", 0.7483, 0.9813, 0.677], ["La", 0.4322, 0.6434, 0.3936], ["Sn", 0.9636, 0.9526, 0.1745], ["O", 0.3002, 0.9687, 0.7353], ["La", 0.7001, 0.1128, 0.2539], ["O", 0.188, 0.3457, 0.9147], ["La", 0.4926, 0.8811, 0.159], ["O", 0.9277, 0.507, 0.3904], ["O", 0.8862, 0.0174, 0.4871], ["O", 0.5466, 0.7409, 0.0262], ["La", 0.3138, 0.8021, 0.8601], ["Sn", 0.5819, 0.3418, 0.9321], ["O", 0.4637, 0.0241, 0.4345], ["Sn", 0.9346, 0.6266, 0.5051], ["O", 0.9304, 0.8893, 0.0197], ["O", 0.4984, 0.8344, 0.8004], ["O", 0.9624, 0.7769, 0.594], ["O", 0.8623, 0.0803, 0.1072], ["O", 0.907, 0.5246, 0.9843], ["O", 0.0402, 0.5424, 0.624], ["O", 0.7645, 0.1394, 0.9017], ["Sn", 0.1603, 0.7609, 0.2848], ["O", 0.9666, 0.3828, 0.8093], ["O", 0.7151, 0.2041, 0.7023], ["O", 0.736, 0.3588, 0.8699], ["Sn", 0.5982, 0.5978, 0.1169], ["Sn", 0.1313, 0.9959, 0.7608], ["La", 0.3718, 0.1966, 0.7592], ["O", 0.0019, 0.2958, 0.0377], ["O", 0.3686, 0.6111, 0.8503], ["O", 0.8136, 0.5685, 0.6123], ["Sn", 0.7975, 0.1161, 0.5826], ["O", 0.0816, 0.2084, 0.4827], ["O", 0.5654, 0.7113, 0.258], ["O", 0.1657, 0.1584, 0.7837], ["O", 0.474, 0.3166, 0.0676], ["Sn", 0.3549, 0.3854, 0.5255]]}, "structure_after_r2scan": {"lattice_angstrom": [[11.841, -0.021, -0.015], [-0.021, 12.172, 0.145], [-0.015, 0.145, 11.858]], "sites_fractional": [["O", 0.7854, 0.7189, 0.4459], ["O", 0.4209, 0.4461, 0.3775], ["O", 0.3442, 0.223, 0.4605], ["Sn", 0.0646, 0.6434, 0.7492], ["La", 0.4646, 0.9036, 0.6132], ["O", 0.9756, 0.0738, 0.2887], ["O", 0.4962, 0.2985, 0.588], ["Sn", 0.1198, 0.1961, 0.9471], ["Sn", 0.4741, 0.3858, 0.2341], ["O", 0.7156, 0.7597, 0.7191], ["La", 0.0811, 0.3405, 0.6296], ["O", 0.1009, 0.8938, 0.3916], ["O", 0.6285, 0.4546, 0.2075], ["La", 0.7502, 0.4314, 0.3538], ["Sn", 0.2221, 0.9838, 0.0667], ["La", 0.3132, 0.4825, 0.9937], ["Sn", 0.2065, 0.2462, 0.3621], ["O", 0.6796, 0.1434, 0.4655], ["Sn", 0.3149, 0.9701, 0.3682], ["O", 0.3305, 0.2778, 0.2239], ["O", 0.3319, 0.0331, 0.197], ["O", 0.954, 0.9534, 0.7902], ["Sn", 0.8705, 0.0186, 0.938], ["Sn", 0.1329, 0.8202, 0.5455], ["O", 0.2947, 0.134, 0.991], ["O", 0.2727, 0.3392, 0.6654], ["O", 0.6044, 0.5703, 0.7162], ["La", 0.9174, 0.6966, 0.0629], ["O", 0.1732, 0.7609, 0.7028], ["Sn", 0.669, 0.6474, 0.5702], ["O", 0.196, 0.0802, 0.3646], ["O", 0.5138, 0.0726, 0.6876], ["O", 0.8254, 0.2672, 0.2529], ["O", 0.1473, 0.4797, 0.0902], ["O", 0.0864, 0.2956, 0.2554], ["Sn", 0.6393, 0.0793, 0.801], ["Sn", 0.9638, 0.2109, 0.1807], ["O", 0.1227, 0.8878, 0.1685], ["O", 0.5579, 0.256, 0.3161], ["O", 0.5411, 0.7471, 0.5308], ["O", 0.4461, 0.3874, 0.8312], ["O", 0.5457, 0.0818, 0.1348], ["O", 0.8877, 0.8225, 0.2433], ["Sn", 0.0431, 0.4387, 0.9605], ["O", 0.6697, 0.9159, 0.2639], ["O", 0.9314, 0.714, 0.8142], ["O", 0.2569, 0.6281, 0.3074], ["O", 0.6054, 0.5049, 0.9684], ["O", 0.9717, 0.1436, 0.8786], ["O", 0.2006, 0.3947, 0.4427], ["Sn", 0.8512, 0.2535, 0.8053], ["Sn", 0.8596, 0.844, 0.7098], ["O", 0.1, 0.9768, 0.5982], ["O", 0.9177, 0.2189, 0.6491], ["Sn", 0.7337, 0.7666, 0.2911], ["O", 0.3302, 0.8308, 0.2862], ["O", 0.2969, 0.8628, 0.5069], ["O", 0.5367, 0.1876, 0.8864], ["O", 0.0918, 0.6888, 0.4457], ["La", 0.1088, 0.5009, 0.2843], ["Sn", 0.0432, 0.0517, 0.4476], ["O", 0.6297, 0.54, 0.4513], ["La", 0.7832, 0.5475, 0.8287], ["O", 0.1303, 0.5685, 0.88], ["O", 0.1529, 0.9338, 0.9188], ["O", 0.7578, 0.6406, 0.182], ["O", 0.0923, 0.0953, 0.0852], ["O", 0.385, 0.5365, 0.585], ["O", 0.6927, 0.9413, 0.9029], ["O", 0.0555, 0.6706, 0.1999], ["O", 0.433, 0.5315, 0.1464], ["O", 0.3431, 0.8777, 0.0329], ["Sn", 0.514, 0.1858, 0.4692], ["Sn", 0.4055, 0.1674, 0.1183], ["Sn", 0.4483, 0.5268, 0.7374], ["Sn", 0.632, 0.7865, 0.8797], ["O", 0.7466, 0.6925, 0.948], ["O", 0.7489, 0.9827, 0.6832], ["La", 0.4353, 0.64, 0.3914], ["Sn", 0.9638, 0.9515, 0.1779], ["O", 0.2985, 0.9602, 0.7372], ["La", 0.6992, 0.1083, 0.2576], ["O", 0.1844, 0.343, 0.9138], ["La", 0.4948, 0.8809, 0.158], ["O", 0.9275, 0.5116, 0.3924], ["O", 0.8862, 0.0204, 0.4914], ["O", 0.5429, 0.7398, 0.0239], ["La", 0.3138, 0.8012, 0.8628], ["Sn", 0.5809, 0.3438, 0.931], ["O", 0.462, 0.0276, 0.4313], ["Sn", 0.9348, 0.631, 0.5046], ["O", 0.9272, 0.8915, 0.0226], ["O", 0.496, 0.8278, 0.7953], ["O", 0.9626, 0.7794, 0.5941], ["O", 0.8615, 0.0779, 0.1088], ["O", 0.9069, 0.5242, 0.9892], ["O", 0.0424, 0.5455, 0.6221], ["O", 0.7625, 0.1386, 0.9042], ["Sn", 0.1602, 0.7622, 0.2876], ["O", 0.9632, 0.382, 0.8087], ["O", 0.7116, 0.2016, 0.7025], ["O", 0.7354, 0.3582, 0.8679], ["Sn", 0.599, 0.5982, 0.1122], ["Sn", 0.132, 0.9957, 0.7632], ["La", 0.3722, 0.1982, 0.7596], ["O", 0.9959, 0.2904, 0.0342], ["O", 0.3646, 0.6109, 0.8462], ["O", 0.8167, 0.5773, 0.6181], ["Sn", 0.7966, 0.1153, 0.5862], ["O", 0.0805, 0.2079, 0.4835], ["O", 0.567, 0.7108, 0.2544], ["O", 0.1683, 0.1542, 0.7846], ["O", 0.4781, 0.3151, 0.0685], ["Sn", 0.3571, 0.3835, 0.5237]]}, "run_times": ["r²SCAN and HSE06 on the channel's crystal in our DFT code (8 atoms): 52 s on 16 vCPUs (AMD EPYC).", "melt, quench and vibrations of the glass with PET-MAD, 6 runs (114 atoms): 973 to 2,774 s each on 4 vCPUs (AMD EPYC, Intel Xeon).", "r²SCAN relaxation of the glass in our DFT code, 6 runs (114 atoms): 178 to 932 s each on 16 vCPUs (AMD EPYC, Intel Xeon).", "levels of the glass in our DFT code, once with HSE06 and twice with dielectric-dependent PBE0, 6 runs (114 atoms): 423 to 770 s each on 16 vCPUs (AMD EPYC, Intel Xeon).", "melt and quench of the insulator on the channel with PET-MAD, 10 runs (254 atoms): 618 to 1,556 s each on 16 vCPUs (AMD EPYC, Intel Xeon).", "r²SCAN relaxation of the stack in our DFT code, 10 runs (254 atoms): 526 to 1,559 s each on 16 vCPUs (AMD EPYC, Intel Xeon)."]}